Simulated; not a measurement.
{"formula": "Sr2Ag4InGe3", "space_group": "P-4m2", "property": "Bader charges", "method": {"name": "r²SCAN, with Bader's analysis of the density", "program": "our DFT code", "known_error": "In our tests on over 100 crystals, our DFT code's and VASP's mean charges of an element differed by 0.01 e in the median, and by about 0.3 e at most, in perchlorates, where our DFT code's match a calculation with all the electrons."}, "notes": ["Sites are numbered by element in the order of the structure's list, and are given only where an element's atoms differ by 0.05 e or more.", "A Bader charge is not an oxidation state: in a salt it's usually smaller, and in an alloy it also counts how the atoms share the space.", "Our own script averages the atoms' charges, and gives any maximum of the density on a bond between two like atoms of a non-metal or metalloid to those atoms.", "Electrons between the atoms, as in an electride, count as an atom's unless the density has a maximum there."], "values": {"mean_charges_e": {"Sr": 1.42, "Ag": -0.45, "In": 0.2, "Ge": -0.42}, "charges_of_unlike_sites_e": {"Ag1": -0.3, "Ag2": -0.3, "Ag3": -0.59, "Ge1": -0.38, "Ge2": -0.44}, "mean_basin_volumes_Å3": {"Sr": 19.7, "Ag": 22.9, "In": 23.5, "Ge": 23.5}}, "structure": {"cell": {"a": 4.445, "c": 11.383}, "sites": [["Sr", "2g", 0, 0.5, 0.2372], ["Ag", "1a", 0, 0, 0], ["Ag", "1b", 0.5, 0.5, 0], ["Ag", "2g", 0, 0.5, 0.6452], ["In", "1c", 0.5, 0.5, 0.5], ["Ge", "1d", 0, 0, 0.5], ["Ge", "2g", 0, 0.5, 0.8708]], "relaxed_in": "r²SCAN", "starting_structure": "a calculated one from the Alexandria database"}, "ground_state": {"method": "r²SCAN", "program": "our DFT code", "energy_above_hull_meV_per_atom": 78, "magnetic_order": "none"}, "run_times": {"this_property": ["Our DFT code, r²SCAN single point with Bader charges (10 atoms, 384 k-points): 37 s on 4 vCPUs (AMD EPYC)."]}}